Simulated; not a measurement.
{"guest": "C", "face": "C49-TiSi₂(021)", "about": "C on the face and between the atoms under it. That bears on whether it gathers at the face of a growing film of TiSi2, or is buried in it. The face was cut from the crystal with a = 3.54, b = 13.59, c = 3.57 Å, with Si outermost. By rev-vdW-DF2's static energies this ending would take up more Si even at the film's Si-poor limit, so the real face would probably be partly covered.", "coverage": "1 C atom in the cell, or 1.2 on each nm²", "method": "Plane-wave PAW DFT in VASP 6.6.1, with its usual datasets at 450 eV. rev-vdW-DF2 made the structures, from the proposals of the learned potential PET-MAD. RPBE, BEEF-vdW and r²SCAN+rVV10 are single points on those, with all lengths scaled to each one's own lattice. The face is an ideal one, in a small cell with no other defect, and energies are electronic unless they say otherwise. The slab is Ti24Si48, 11.8 Å thick with its lowest 24 atoms held, in a cell of 0.81 nm² by 25.3 Å. Its k-mesh is 2×2 shifted for structures and 4×4 shifted for energies, which are extrapolated from a Gaussian smearing of 0.2 eV, and have a dipole correction. The slab's runs have no spin, and each state was tested for a magnet from one start in rev-vdW-DF2. Against rev-vdW-DF2's, lengths are +0.8% in RPBE, -0.1% in BEEF-vdW, -0.4% in r²SCAN+rVV10. A depth is measured from the surface that a ball of radius 4 Å traces as it rolls over the film's nuclei. An atom is on the face where that is negative, shallow down to 2.37 Å, and deep from there to 4.73 Å.", "search": "PET-MAD relaxed 224 starts of the atom, on the face and under it, and found 28 minima that leave the other atoms on their sites. DFT relaxed the lowest few of each zone. A zone's state is the lowest that ended there. Any structure in which whole planes of the film had slid was set aside, even if lower, since these values are for the unfaulted film. PET-MAD then tried 96 bands between near minima, and 48 pushes of the atom. A top is the highest saddle that DFT converged on the lowest route that was found between two states, and was followed down on both sides. A route may begin at any site on the face whose depth is less than −0.8 Å, since moves along the face are taken to be easier. A lower state or route may exist, and a hop this near the face needn't have the bulk's barrier.", "known_errors": ["Our check against measurements, mostly quoted ones, had only lone atoms in pure metals, with no halogen and only two on a lattice site. It added the interstitials' zero-point energies. For the deepest H's energy against the enthalpy of solution in the bulk, in 14 cases (H), rev-vdW-DF2 was off by a mean 0.11 eV (24% of their mean size), and by 21% in the changes between them, which met our mark. The first figure is 42% in RPBE, 52% in BEEF-vdW and 23% in r²SCAN+rVV10. For the face's state against the deepest, beside the enthalpy of segregation, in 15 cases (C, S, Si and H), rev-vdW-DF2 was off by a mean 0.29 eV (23% of their mean size), and by 56% in the changes between them, which missed our mark. The first figure is 25% in RPBE, 25% in BEEF-vdW and 30% in r²SCAN+rVV10. Those on a lattice site were off by 0.70 eV (50%) and 0.75 eV (79%), against measurements that we had marked beforehand as weak.", "For the barriers against measured ones, most of which are of diffusion in the bulk and were set beside the inner hop's, in 15 cases (C, H, N and O), rev-vdW-DF2 was off by a mean 0.24 eV (18% of their mean size), and by 34% in the changes between them, which missed our mark. The first figure is 17% in RPBE, 19% in BEEF-vdW and 19% in r²SCAN+rVV10.", "In random samples, the differences between a case's states and tops moved by a mean 0.01 eV (1% of their mean size) and at most 0.10 eV, in 174 cases, with two more k-points each way in rev-vdW-DF2. Lone atoms' formation energies then moved by a mean 0.01 eV (1% of their mean size) and at most 0.14 eV, in 171 cases. The Bader charges' grid wasn't tested.", "Our DFT code, a second code with its own datasets, differed on the energies between states and tops by a mean 0.02 eV (1% of their mean size) and at most 0.14 eV, in 122 cases, and in r²SCAN+rVV10 by a mean 0.02 eV (1% of their mean size) and at most 0.15 eV, in 122 cases. It didn't repeat the formation energies.", "On lattice sites, a larger slab moved those differences in rev-vdW-DF2 by a mean 0.11 eV (13% of their mean size) and at most 0.53 eV, in 18 cases, and the formation energies by a mean 0.09 eV (5% of their mean size) and at most 0.59 eV, in 20 cases.", "Between the atoms, a larger slab moved those differences in rev-vdW-DF2 by a mean 0.08 eV (4% of their mean size) and at most 0.37 eV, in 9 cases, and the formation energies by a mean 0.05 eV (4% of their mean size) and at most 0.20 eV, in 9 cases.", "With three times the starts, on the same potential, 1 of 119 states and 1 of 15 tops were new or over 0.05 eV lower."], "states": {"on the face": {"formation_energy_eV": {"from": "CH4 less 2 H2, in the gas", "rev-vdW-DF2": 1.29, "RPBE": 1.65, "BEEF-vdW": 1.37, "r²SCAN+rVV10": 1.39, "range": "0.36 eV, 25% of their mean size", "signs": "agree"}, "in_rev-vdW-DF2": {"depth_Å": -0.51, "height_over_the_clean_face's_outermost_atoms_Å": 0.09, "nearest_neighbours_Å": {"Si": [1.78, 1.8], "Ti": [2.21, 2.21]}, "bader_charge_e": -2.15, "largest_move_of_a_film_atom_Å": 0.16, "strain_energy_of_the_film_without_its_guests_on_the_structures_mesh_eV": 0.21, "wavenumbers_cm-1": "316 360 917", "it_and_its_neighbours_Å": "C 0.00 0.00 0.09; Si 1.45 -1.00 -0.14; Si -1.48 1.02 0.14; Ti 0.82 1.53 -1.29; Ti -1.14 -1.31 -1.29"}}, "shallow": {"formation_energy_eV": {"from": "CH4 less 2 H2, in the gas", "rev-vdW-DF2": 2.16, "RPBE": 2.53, "BEEF-vdW": 2.33, "r²SCAN+rVV10": 2.44, "range": "0.37 eV, 16% of their mean size", "signs": "agree"}, "energy_over_that_on_the_face_eV": {"rev-vdW-DF2": 0.87, "RPBE": 0.88, "BEEF-vdW": 0.96, "r²SCAN+rVV10": 1.05, "range": "0.18 eV, 19% of their mean size", "signs": "agree"}, "in_rev-vdW-DF2": {"depth_Å": 0.07, "height_over_the_clean_face's_outermost_atoms_Å": -0.88, "nearest_neighbours_Å": {"Si": [1.91, 1.97, 1.98], "Ti": [2.01, 2.01]}, "bader_charge_e": -2.26, "largest_move_of_a_film_atom_Å": 0.24, "strain_energy_of_the_film_without_its_guests_on_the_structures_mesh_eV": 0.62, "wavenumbers_cm-1": "385 679 682", "it_and_its_neighbours_Å": "C 0.00 0.00 -0.88; Si -1.43 0.99 -1.66; Si 1.17 -0.81 -2.24; Si 1.37 -0.95 0.19; Ti -1.12 -1.66 -1.06; Ti 1.16 1.64 -1.06"}}, "deep": {"formation_energy_eV": {"from": "CH4 less 2 H2, in the gas", "rev-vdW-DF2": 3.01, "RPBE": 3.41, "BEEF-vdW": 3.24, "r²SCAN+rVV10": 3.3, "range": "0.40 eV, 12% of their mean size", "signs": "agree"}, "energy_over_that_on_the_face_eV": {"rev-vdW-DF2": 1.72, "RPBE": 1.76, "BEEF-vdW": 1.87, "r²SCAN+rVV10": 1.92, "range": "0.20 eV, 11% of their mean size", "signs": "agree"}, "in_rev-vdW-DF2": {"depth_Å": 3.67, "height_over_the_clean_face's_outermost_atoms_Å": -4.25, "nearest_neighbours_Å": {"Si": [1.89, 1.9, 1.9], "Ti": [1.99, 1.99]}, "bader_charge_e": -2.36, "largest_move_of_a_film_atom_Å": 0.41, "strain_energy_of_the_film_without_its_guests_on_the_structures_mesh_eV": 0.77, "wavenumbers_cm-1": "631 671 738", "it_and_its_neighbours_Å": "C 0.00 0.00 -4.25; Si -1.38 0.96 -5.12; Si 0.06 -0.04 -2.35; Si 1.30 -0.90 -5.30; Ti 1.22 1.57 -4.17; Ti -1.04 -1.70 -4.17"}}}, "barriers": {"rates": "By transition-state theory for one atom, at kT/h over the highest in free energy of the top and the two states, with no tunnelling or count of equivalent paths. Only that atom vibrates, harmonically and as in rev-vdW-DF2, with modes under 50 cm⁻¹ raised to that. At a top it has the two modes across its own motion.", "°C": [200, 300, 400], "from the face to the shallow state": {"route": "PET-MAD's route has 1 saddle. DFT tried the tops of 3 routes.", "inward": {"barrier_eV": {"rev-vdW-DF2": 1.55, "RPBE": 1.56, "BEEF-vdW": 1.6, "r²SCAN+rVV10": 1.79, "range": "0.24 eV, 15% of their mean size"}, "rev-vdW-DF2_zero_point_change_to_the_top_eV": -0.04, "rev-vdW-DF2_prefactor_at_300_°C_per_s": "6.8e+12", "log10_rate_constant_per_s": {"rev-vdW-DF2": [-3.4, -0.5, 1.5], "RPBE": [-3.4, -0.5, 1.5], "BEEF-vdW": [-3.9, -1.0, 1.1], "r²SCAN+rVV10": [-5.9, -2.6, -0.3], "range": [2.5, 2.1, 1.8]}}, "outward": {"barrier_eV": {"rev-vdW-DF2": 0.68, "RPBE": 0.68, "BEEF-vdW": 0.64, "r²SCAN+rVV10": 0.75, "range": "0.11 eV, 16% of their mean size"}, "rev-vdW-DF2_zero_point_change_to_the_top_eV": -0.05, "rev-vdW-DF2_prefactor_at_300_°C_per_s": "9.6e+12", "log10_rate_constant_per_s": {"rev-vdW-DF2": [6.2, 7.4, 8.3], "RPBE": [6.2, 7.4, 8.3], "BEEF-vdW": [6.6, 7.7, 8.6], "r²SCAN+rVV10": [5.5, 6.8, 7.8], "range": [1.1, 0.9, 0.8]}}, "top_in_rev-vdW-DF2": {"depth_Å": -0.86, "height_over_the_clean_face's_outermost_atoms_Å": -0.01, "nearest_neighbours_Å": {"Si": [1.89], "Ti": [2.02, 2.02]}, "bader_charge_e": -1.48, "largest_move_of_a_film_atom_Å": 0.19, "strain_energy_of_the_film_without_its_guests_on_the_structures_mesh_eV": 0.18, "wavenumbers_cm-1": "482 533", "it_and_its_neighbours_Å": "C 0.00 0.00 -0.01; Si 1.55 -1.07 0.17; Ti -0.91 -1.48 -1.04; Ti 1.06 1.37 -1.04"}, "minima_on_its_two_sides_in_rev-vdW-DF2": {"outer": {"is": "on the face", "depth_Å": -0.96, "eV_against_the_top_on_the_structures_mesh": 0.0}, "inner": {"is": "shallow", "depth_Å": 0.07, "eV_against_the_top_on_the_structures_mesh": -0.69}}}, "from the shallow state to the deep state": {"route": "PET-MAD's route has 7 saddles, of which DFT tried the highest 4. DFT tried the tops of 2 routes.", "inward": {"no_single_barrier_or_rate": "In rev-vdW-DF2 on the structures' mesh, the route passes a minimum 0.85 eV under this state, at a depth of -0.5 Å, from which it has to climb 3.47 eV. That minimum would hold the atom, and the top's height wouldn't give the time that this way takes.", "top_over_this_state_eV": {"rev-vdW-DF2": 2.63, "RPBE": 2.62, "BEEF-vdW": 2.68, "r²SCAN+rVV10": 2.8, "range": "0.18 eV, 7% of their mean size"}}, "outward": {"no_single_barrier_or_rate": "On PET-MAD the route passes a minimum 1.7 eV under this state, at a depth of -0.5 Å, from which it has to climb 1.7 eV. If it is that deep, it would hold the atom, and the top's height wouldn't give the time that this way takes.", "top_over_this_state_eV": {"rev-vdW-DF2": 1.78, "RPBE": 1.74, "BEEF-vdW": 1.77, "r²SCAN+rVV10": 1.93, "range": "0.19 eV, 11% of their mean size"}}, "top_in_rev-vdW-DF2": {"depth_Å": 3.37, "height_over_the_clean_face's_outermost_atoms_Å": -3.93, "nearest_neighbours_Å": {"Si": [1.8, 1.87, 2.01], "Ti": [2.06, 2.06]}, "bader_charge_e": -2.41, "largest_move_of_a_film_atom_Å": 0.48, "strain_energy_of_the_film_without_its_guests_on_the_structures_mesh_eV": 1.06, "wavenumbers_cm-1": "450 797", "it_and_its_neighbours_Å": "C 0.00 0.00 -3.93; Si 0.40 -0.28 -5.66; Si -0.69 0.48 -2.25; Si 1.35 -0.93 -2.76; Ti -1.70 -1.14 -4.15; Ti 0.47 1.99 -4.15"}, "minima_on_its_two_sides_in_rev-vdW-DF2": {"outer": {"is": "deep", "depth_Å": 3.46, "eV_against_the_top_on_the_structures_mesh": -0.88}, "inner": {"is": "deep", "depth_Å": 3.67, "eV_against_the_top_on_the_structures_mesh": -1.77}}}}, "doubts": ["Some of these results are doubtful; see the notes after them."], "notes_on_the_results": {"doubts": ["The top before the deep state may be too high, as another route couldn't be settled in DFT. Its proposed saddle didn't converge."]}, "run_times": ["rev-vdW-DF2 single points on a crystal at several volumes in VASP (6 atoms): 1,139 s on 16 vCPUs (AMD EPYC).", "RPBE single points on a crystal at several volumes in VASP (6 atoms): 303 s on 16 vCPUs (Intel Xeon).", "BEEF-vdW single points on a crystal at several volumes in VASP (6 atoms): 1,017 s on 16 vCPUs (AMD EPYC).", "r²SCAN+rVV10 single points on a crystal at several volumes in VASP (6 atoms): 1,072 s on 16 vCPUs (AMD EPYC).", "a search with the learned potential PET-MAD, 6 runs (72 to 73 atoms): 20 to 6,501 s each on 16 vCPUs (AMD EPYC, Intel Xeon).", "rev-vdW-DF2 relaxation of a slab in VASP, with the learned potential PET-MAD choosing the steps, 10 runs (72 to 73 atoms): 470 to 2,312 s each on 16 vCPUs (AMD EPYC, Intel Xeon).", "rev-vdW-DF2 single point on a slab in VASP, with Bader's charges by critic2, 8 runs (72 to 73 atoms): 855 to 1,368 s each on 16 vCPUs (AMD EPYC, Intel Xeon).", "RPBE, BEEF-vdW and r²SCAN+rVV10 single points on a slab in VASP, 6 runs (72 to 73 atoms): 4,184 to 6,627 s each on 16 vCPUs (AMD EPYC, Intel Xeon).", "rev-vdW-DF2 test for spin in VASP (72 atoms): 1,034 s on 16 vCPUs (Intel Xeon).", "rev-vdW-DF2 test for spin, force constants of a guest, and single point without it in VASP, 6 runs (73 atoms): 1,528 to 3,570 s each on 16 vCPUs (AMD EPYC, Intel Xeon).", "rev-vdW-DF2 search for a saddle in VASP, with the learned potential PET-MAD choosing the steps, 10 runs (73 atoms): 769 to 2,367 s each on 16 vCPUs (AMD EPYC, Intel Xeon).", "rev-vdW-DF2 relaxations from a saddle's two sides in VASP, with the learned potential PET-MAD choosing the steps, 2 runs (73 atoms): 1,447 to 4,070 s each on 16 vCPUs (AMD EPYC, Intel Xeon).", "rev-vdW-DF2 relaxation of a molecule, and its single points in four functionals, in VASP, 2 runs (2 to 5 atoms): 132 to 153 s each on 16 vCPUs (AMD EPYC)."]}